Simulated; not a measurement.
{"formula": "Y2NiIr3Ge4", "space_group": "P-4m2", "property": "magnetic ground state among collinear orders", "method": {"name": "r²SCAN", "program": "dft", "known_error": "On metals of V to Ni other than oxides and halides in our tests, it told rightly whether a magnet has a net moment or is an antiferromagnet in 82 of 96, made strong magnets' net moments 14% too large on average, and gave moments to 13 of 22 that have no magnetic order. Its competing phases and elements may have used any of our builds. Put on one zero, their energies agreed within 0.13 meV per atom in nine of ten, but about one magnetic run in fifty ended in another state."}, "notes": ["The moments are spins alone, and a site's is that within a sphere whose radius is about 0.4 of its atom's shortest bond.", "A label such as Ir1 counts that element's sites, in the structure's order.", "The values with spin–orbit coupling rest on a further run, with no atom moved and the spins started along c. All the others leave it out.", "The polarisation is averaged over about 0.1 eV.", "Moments that are too large can reverse the polarisation's sign, as they do in iron.", "In our tests r²SCAN made most magnetic metals' net moments too large, a few by over half. A weak moment can be several times too large, and even a large one may not be real."], "caution": "Some of these results are doubtful; see the notes after them.", "structure": {"cell": {"a": 4.147, "c": 10.143}, "sites": [["Y", "2g", 0, 0.5, 0.2512], ["Ni", "1a", 0, 0, 0], ["Ir", "1b", 0.5, 0.5, 0], ["Ir", "2g", 0, 0.5, 0.6322], ["Ge", "1c", 0.5, 0.5, 0.5], ["Ge", "1d", 0, 0, 0.5], ["Ge", "2g", 0, 0.5, 0.8704]], "relaxed_in": "r²SCAN", "starting_structure": "a calculated one from the Alexandria database"}, "values": {"magnetic_order": "ferromagnetic", "kind_of_order_is_decided_in_this_method": false, "net_moment_μB_per_formula_unit": 0.51, "magnetisation_T": 0.034, "site_moments_μB": {"Ni": 0.4, "Ir1": 0.14}, "spin_polarisation_at_fermi_level_percent": 5, "with_spin_orbit": {"sizes_of_spin_moments_μB": {"Ni": 0.39}, "net_spin_moment_μB_per_formula_unit": 0.52}, "without_it_on_the_same_k_points": {"sizes_of_spin_moments_μB": {"Ni": 0.38}, "net_spin_moment_μB_per_formula_unit": 0.51}, "list_of_orders": [{"order": "spins opposed in none of the Ni–Ni pairs at 4.15 Å and all at 10.14 Å", "energy_meV_per_magnetic_atom": -2.7}, {"order": "spins opposed in all of the Ni–Ni pairs at 4.15 Å and all at 10.14 Å", "energy_meV_per_magnetic_atom": -0.8}, {"order": "parallel spins", "energy_meV_per_magnetic_atom": 0}, {"order": "spins opposed in all of the Ni–Ni pairs at 4.15 Å and none at 10.14 Å", "energy_meV_per_magnetic_atom": 2.6}]}, "ground_state": {"method": "r²SCAN", "program": "dft", "energy_above_hull_meV_per_atom": 61}, "notes_on_the_results": {"notes": ["By their coarse meshes of k-points, the list's energies can be several meV off.", "The magnetic order is undecided, since the lowest states are too close to rank with confidence. One of them has opposed spins and no net moment, and the values are for another.", "No state is clearly lower than this one, of those found from eight collinear starts. The list's distances and energies, per Ni, are from rougher runs with fewer k-points, on the structure relaxed from parallel spins. With the full k-points, and relaxed only where that promised a gain, the best other state lies 0.1 meV per Ni lower. That is so slight that parallel spins are shown by convention. The list leaves out further states, from +17.1 up."]}}